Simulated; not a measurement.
{"formula": "KTl2PO4", "space_group": "Pmn2_1", "property": "band gap", "method": {"name": "HSE06, without phonons or spin–orbit coupling, but for the values that name the coupling", "program": "dft", "known_error": "In our tests on 150 semiconductors to which it gave 1 to 4 eV, HSE06 missed the measured gap by 0.3 eV on average, and was up to about 1 eV too narrow in ionic ones."}, "notes": ["The change that spin–orbit coupling makes to the gap is from HSE06 made self-consistent with it.", "In our tests on 16 gaps under 4 eV, HSE06 with the coupling was 0.2 eV narrower than measured on average, and it can be 1 eV narrower in an ionic crystal.", "Coordinates of k are in the reciprocal axes of the conventional cell."], "values": {"band_gap_eV": 2.08, "gap_type": "indirect", "valence_top_at": "zone-boundary point k = (0, 0.5, 0)", "conduction_bottom_at": "Γ", "least_direct_gap_eV": 2.3, "least_direct_gap_at": "Γ", "band_gap_with_spin_orbit_eV": 2.01, "least_direct_gap_with_spin_orbit_eV": 2.23}, "structure": {"cell": {"a": 7.606, "b": 7.102, "c": 5.556}, "sites": [["K", "2a", 0, 0.1389, 0], ["Tl", "4b", 0.2354, 0.6625, 0.0034], ["P", "2a", 0, 0.9068, 0.5127], ["O", "2a", 0, 0.1282, 0.5005], ["O", "2a", 0, 0.829, 0.2525], ["O", "4b", 0.1672, 0.8469, 0.6483]], "relaxed_in": "r²SCAN+rVV10", "starting_structure": "a calculated one from the Alexandria database"}, "ground_state": {"method": "r²SCAN+rVV10", "program": "dft", "energy_above_hull_meV_per_atom": 56, "band_gap_eV": 1.58, "band_gap_with_spin_orbit_eV": 1.51, "magnetic_order": "none"}, "run_times": {"this_property": ["HSE06 single point with band energies, 2 runs (16 atoms, bands at 1 k-point): 12 s (36 k-points) and 14 s (3×3×3 k-mesh) on 16 vCPUs.", "HSE06+SOC single point with band energies (16 atoms, 3×3×3 k-mesh, bands at 1 k-point): 3.0 min on 32 vCPUs (Intel Xeon).", "Together these used 1.7 vCPU-hours."]}}